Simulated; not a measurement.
{"formula": "ZrFe2Si2", "space_group": "I4/mmm", "property": "plasma frequency and Fermi velocity", "method": {"name": "r²SCAN", "program": "The DFT code and BoltzTraP2 26.3.1", "known_error": "In our tests on 28 metals, its plasma frequencies missed the measured ones by 13% in the median and were mostly too high, most of all in the magnets Fe and FeSn, at 1.7 and 2.6 times the measured."}, "notes": ["BoltzTraP2 interpolated the bands from 2223 irreducible k-points. The sums over the Fermi surface are at 300 K, without spin–orbit coupling. The plasma frequency is Drude's, unscreened. All electrons are taken to have one mean free path λ, which isn't calculated. Correlations that make electrons heavier are left out.", "These are the figures of the magnetic order that is given, and can change much with that order.", "The remaining notes are on the crystal's structure and ground state.", "r²SCAN can give a metal moments that are too large, or that the real one lacks, and can choose the wrong order."], "caution": "The crystal's structure or ground state is in some doubt; see the notes after the results.", "structure": {"cell": {"a": 3.676, "c": 10.563}, "sites": [["Zr", "2a", 0, 0, 0], ["Fe", "4d", 0, 0.5, 0.25], ["Si", "4e", 0, 0, 0.3912]], "relaxed_in": "r²SCAN", "starting_structure": "a calculated one from the Materials Project"}, "values": {"plasma_frequency_eV": 2.75, "rms_fermi_velocity_1e5_m_per_s": 3.92, "resistivity_times_mean_free_path_1e-16_ohm_m2": 27.3, "lowest_plasma_frequency_eV": 2.59, "highest_plasma_frequency_eV": 2.83, "resistivity_times_mean_free_path_along_best_axis_1e-16_ohm_m2": 25.2, "resistivity_times_mean_free_path_along_worst_axis_1e-16_ohm_m2": 33.0}, "ground_state": {"method": "r²SCAN", "program": "dft", "energy_above_hull_meV_per_atom": 0, "magnetic_order": "antiferromagnetic"}, "notes_on_the_results": {"notes": ["The plasma frequency is 2.83 eV in the ab plane and 2.59 along c, with a root mean square of 2.75.", "The resistivity times λ is 25.2 × 10⁻¹⁶ Ω m² in the ab plane and 33.0 along c, with a harmonic mean of 27.3.", "The remaining notes are on the crystal's structure and ground state.", "The crystal's relaxation moved far from the starting structure."]}, "run_times": {"this_property": ["r²SCAN single point with band energies, 12 runs (10 atoms, 588 k-points, spin-polarised): from 14 s (bands at 60 k-points) to 62 s (bands at 741 k-points) on 16 vCPUs, summing to 8.5 min.", "BoltzTraP2, band interpolation and Boltzmann transport, 5 runs (10 atoms, 10 bands): from 6 s (60 irreducible k-points) to 43 s (2,223 irreducible k-points) on 4 vCPUs (Intel Xeon), summing to 74 s.", "Together these used 2.4 vCPU-hours."]}}